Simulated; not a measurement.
{"series": "Added Cl atoms in amorphous In–Ga–Zn oxides with In:Ga = 1:3", "what_changes": "Zn's share of the cations, and the rate of cooling where the members' names differ in it", "about": "These values are gathered from the members' own records, and the series may have further members that aren't given here. A pair of members is compared in the methods that have both. The methods disagree on it if two put it in opposite orders, each by more than any stated margin, and it's otherwise too close to tell if one is within that margin. Signs are counted likewise. A percentage is null where the mean size is within the margin. Agreement between methods doesn't show that they're right.", "quantities": [{"quantity": "the mean over sites of the barrier of the lowest hop found at charge −1 (Cl moves to another place), in eV", "methods_and_checks": ["Plane-wave PAW DFT in our DFT code, in periodic amorphous cells of about 72 metal atoms that a learned potential quenched and r²SCAN relaxed. r²SCAN found the structures, and the hybrids are single points there. DD-PBE0 has 1/ε∞ of exact exchange, and HISS is a double range-separated hybrid. Each site is an O that was chosen at random, apart from its cell's others. \"HSE06, relaxed\" is no single point, but has each structure converged again in HSE06. At each charge DFT relaxed starting structures about the site. Where a first round of those gave a form of the wanted sort, with an even number of electrons, a learned potential proposed more. The lowest form of that sort was taken, which needn't be the lowest in the cell. Where hops were searched, it then settled, step by step, into any lower minimum that it reaches with its charge kept, either over less than 0.2 eV or, if that minimum is no hop away, by a way no higher than its lowest hop. The film wasn't annealed about it. Only the ion Cl⁻ was searched, between the film's atoms or in the place of an O that it pushes out. The first starts lay within about 3.5 Å of the chosen O, and were followed wherever they relaxed to. A hop moves the defect by over 1.5 Å, or changes which anions are bonded to each other. It keeps its charge all the way, and in r²SCAN has a barrier back of at least 0.15 eV. Ways on which the charge leaves for a band weren't aimed at, and don't count. A move of under 2.5 Å counts only if the ion both loses a metal and gains one. Changing places with an O was hardly searched. A hop may only cross the void that it's in, and leaving that can take several times as much, so the lowest doesn't show how mobile it is. A hop's barrier is r²SCAN's highest saddle over the start, with no zero-point energy or correction for images. Where it has several, those within 0.1 eV of that one were tested too, and some lower ones, as where its prefactor is large. Its rate adds the waiting time over any of them that lengthens the wait by a quarter or more in some method. An untested one may still be the slowest. A rate is along that one way, and counts no time in any minimum but the start. A hop's end may fall further. A single hop may be undone, so these aren't the activation energies of diffusion. A hop is a site's lowest of its sort in r²SCAN, even where the defect would sooner ionise. A site has no value where none of that sort was converged, and may have none where its search suggests a lower one, so those that have one needn't be typical. Nor has it one in a method in which the hop is shallow, with a filled level at its start or a counted saddle over the conduction edge or within 0.3 eV of it. Of a site's hops that end with the same sort of bonds among anions, only the lowest counts, and none does where a lower way was left unjoined. Two sites that lead to one form and hop count once. The methods share their sites, so they can agree on a difference that is only the sites' scatter. At 14 sites of seven such defects in two compositions, r²SCAN's search was repeated with about twice the starts and paths. Two, of F and Cl in an O's place, found lower starts and hadn't ended. Of the others' 14 lowest barriers, eight stayed within 0.05 eV, and six fell, by 3 to 23%, so a lower hop is often missed. Converged again in cells four times as large, in r²SCAN at the lower cutoff, 13 barriers moved by 0.06 eV (root mean square; 4% of their mean), and one of them by about 20%. Another, which moves 26 atoms, didn't converge there. At the same structures, 94 r²SCAN barriers, none of them O₂'s, differed in VASP by 0.05 eV (root mean square; 4% of their mean), and the oxide ion's by 9%. Against the RPA at the same structures, 131 barriers of F, Cl, N₂ and the oxide ion differed by 8% in r²SCAN, 4% in HSE06, 5% in DD-PBE0 and 14% in HISS (root mean squares, over their mean of 1.3 eV). These defects' prefactors weren't tested, and nor was the harmonic approximation. We know of no measured barrier or rate that is surely this defect's, so these values are unchecked."], "members": [{"member": "In:Ga:Zn = 1:3:2, cooled at 10 K/ps", "note": "Over 8 of 8 sites, with a standard error of about 0.25.", "r²SCAN": 1.33, "HSE06": 1.34, "DD-PBE0": 1.35, "HISS": 1.38, "HSE06, relaxed": 1.34}, {"member": "In:Ga:Zn = 1:3:6, cooled at 10 K/ps", "note": "Over 8 of 8 sites, with a standard error of about 0.10.", "r²SCAN": 1.35, "HSE06": 1.36, "DD-PBE0": 1.37, "HISS": 1.41, "HSE06, relaxed": 1.36}], "agreement": {"margin": 0.35, "all methods": {"on_each_member's_sign": {"agree": 2, "disagree": 0}, "on_each_pair's_order": {"agree": 0, "disagree": 0, "too_close_to_tell": 1}}, "HSE06 against r²SCAN": {"on_each_member's_sign": {"agree": 2, "disagree": 0}, "on_each_pair's_order": {"agree": 0, "disagree": 0, "too_close_to_tell": 1}, "mean_difference": 0.01, "mean_absolute_difference_as_percent_of_the_mean_size": 0.7, "mean_absolute_difference_in_changes_between_members_as_percent_of_their_mean_size": null}, "DD-PBE0 against r²SCAN": {"on_each_member's_sign": {"agree": 2, "disagree": 0}, "on_each_pair's_order": {"agree": 0, "disagree": 0, "too_close_to_tell": 1}, "mean_difference": 0.02, "mean_absolute_difference_as_percent_of_the_mean_size": 1.5, "mean_absolute_difference_in_changes_between_members_as_percent_of_their_mean_size": null}, "HISS against r²SCAN": {"on_each_member's_sign": {"agree": 2, "disagree": 0}, "on_each_pair's_order": {"agree": 0, "disagree": 0, "too_close_to_tell": 1}, "mean_difference": 0.055, "mean_absolute_difference_as_percent_of_the_mean_size": 4.1, "mean_absolute_difference_in_changes_between_members_as_percent_of_their_mean_size": null}, "HSE06, relaxed against r²SCAN": {"on_each_member's_sign": {"agree": 2, "disagree": 0}, "on_each_pair's_order": {"agree": 0, "disagree": 0, "too_close_to_tell": 1}, "mean_difference": 0.01, "mean_absolute_difference_as_percent_of_the_mean_size": 0.7, "mean_absolute_difference_in_changes_between_members_as_percent_of_their_mean_size": null}}}, {"quantity": "the mean over sites of log10 of the rate per second of the lowest hop found at charge −1 (Cl moves to another place), at 400 °C", "methods_and_checks": ["Plane-wave PAW DFT in our DFT code, in periodic amorphous cells of about 72 metal atoms that a learned potential quenched and r²SCAN relaxed. r²SCAN found the structures, and the hybrids are single points there. DD-PBE0 has 1/ε∞ of exact exchange, and HISS is a double range-separated hybrid. Each site is an O that was chosen at random, apart from its cell's others. \"HSE06, relaxed\" is no single point, but has each structure converged again in HSE06. At each charge DFT relaxed starting structures about the site. Where a first round of those gave a form of the wanted sort, with an even number of electrons, a learned potential proposed more. The lowest form of that sort was taken, which needn't be the lowest in the cell. Where hops were searched, it then settled, step by step, into any lower minimum that it reaches with its charge kept, either over less than 0.2 eV or, if that minimum is no hop away, by a way no higher than its lowest hop. The film wasn't annealed about it. Only the ion Cl⁻ was searched, between the film's atoms or in the place of an O that it pushes out. The first starts lay within about 3.5 Å of the chosen O, and were followed wherever they relaxed to. A hop moves the defect by over 1.5 Å, or changes which anions are bonded to each other. It keeps its charge all the way, and in r²SCAN has a barrier back of at least 0.15 eV. Ways on which the charge leaves for a band weren't aimed at, and don't count. A move of under 2.5 Å counts only if the ion both loses a metal and gains one. Changing places with an O was hardly searched. A hop may only cross the void that it's in, and leaving that can take several times as much, so the lowest doesn't show how mobile it is. A hop's barrier is r²SCAN's highest saddle over the start, with no zero-point energy or correction for images. Where it has several, those within 0.1 eV of that one were tested too, and some lower ones, as where its prefactor is large. Its rate adds the waiting time over any of them that lengthens the wait by a quarter or more in some method. An untested one may still be the slowest. A rate is along that one way, and counts no time in any minimum but the start. A hop's end may fall further. A single hop may be undone, so these aren't the activation energies of diffusion. A hop is a site's lowest of its sort in r²SCAN, even where the defect would sooner ionise. A site has no value where none of that sort was converged, and may have none where its search suggests a lower one, so those that have one needn't be typical. Nor has it one in a method in which the hop is shallow, with a filled level at its start or a counted saddle over the conduction edge or within 0.3 eV of it. Of a site's hops that end with the same sort of bonds among anions, only the lowest counts, and none does where a lower way was left unjoined. Rates are from harmonic transition-state theory with quantum modes and no thermal expansion, times Skodje and Truhlar's tunnelling factor for a parabolic barrier. A prefactor is one saddle's rate divided by exp(−barrier/kT), so it includes the zero-point energy, which the barrier leaves out. Every method's rate has r²SCAN's prefactor, in which any other mode within 15 cm⁻¹ of zero counts as 15. Two sites that lead to one form and hop count once. The methods share their sites, so they can agree on a difference that is only the sites' scatter. At 14 sites of seven such defects in two compositions, r²SCAN's search was repeated with about twice the starts and paths. Two, of F and Cl in an O's place, found lower starts and hadn't ended. Of the others' 14 lowest barriers, eight stayed within 0.05 eV, and six fell, by 3 to 23%, so a lower hop is often missed. Converged again in cells four times as large, in r²SCAN at the lower cutoff, 13 barriers moved by 0.06 eV (root mean square; 4% of their mean), and one of them by about 20%. Another, which moves 26 atoms, didn't converge there. At the same structures, 94 r²SCAN barriers, none of them O₂'s, differed in VASP by 0.05 eV (root mean square; 4% of their mean), and the oxide ion's by 9%. Against the RPA at the same structures, 131 barriers of F, Cl, N₂ and the oxide ion differed by 8% in r²SCAN, 4% in HSE06, 5% in DD-PBE0 and 14% in HISS (root mean squares, over their mean of 1.3 eV). These defects' prefactors weren't tested, and nor was the harmonic approximation. We know of no measured barrier or rate that is surely this defect's, so these values are unchecked."], "members": [{"member": "In:Ga:Zn = 1:3:2, cooled at 10 K/ps", "note": "Over 8 of 8 sites, with a standard error of about 1.80.", "r²SCAN": 2.9, "HSE06": 2.8, "DD-PBE0": 2.7, "HISS": 2.5, "HSE06, relaxed": 2.8}, {"member": "In:Ga:Zn = 1:3:6, cooled at 10 K/ps", "note": "Over 8 of 8 sites, with a standard error of about 0.75.", "r²SCAN": 2.8, "HSE06": 2.7, "DD-PBE0": 2.7, "HISS": 2.3, "HSE06, relaxed": 2.7}], "agreement": {"margin": 2.54, "all methods": {"on_each_member's_sign": {"agree": 0, "disagree": 0, "too_close_to_tell": 2}, "on_each_pair's_order": {"agree": 0, "disagree": 0, "too_close_to_tell": 1}}, "HSE06 against r²SCAN": {"on_each_member's_sign": {"agree": 2, "disagree": 0}, "on_each_pair's_order": {"agree": 0, "disagree": 0, "too_close_to_tell": 1}, "mean_difference": -0.1, "mean_absolute_difference_as_percent_of_the_mean_size": 3.5, "mean_absolute_difference_in_changes_between_members_as_percent_of_their_mean_size": null}, "DD-PBE0 against r²SCAN": {"on_each_member's_sign": {"agree": 2, "disagree": 0}, "on_each_pair's_order": {"agree": 0, "disagree": 0, "too_close_to_tell": 1}, "mean_difference": -0.15, "mean_absolute_difference_as_percent_of_the_mean_size": 5.3, "mean_absolute_difference_in_changes_between_members_as_percent_of_their_mean_size": null}, "HISS against r²SCAN": {"on_each_member's_sign": {"agree": 0, "disagree": 0, "too_close_to_tell": 2}, "on_each_pair's_order": {"agree": 0, "disagree": 0, "too_close_to_tell": 1}, "mean_difference": -0.45, "mean_absolute_difference_as_percent_of_the_mean_size": 15.8, "mean_absolute_difference_in_changes_between_members_as_percent_of_their_mean_size": null}, "HSE06, relaxed against r²SCAN": {"on_each_member's_sign": {"agree": 2, "disagree": 0}, "on_each_pair's_order": {"agree": 0, "disagree": 0, "too_close_to_tell": 1}, "mean_difference": -0.1, "mean_absolute_difference_as_percent_of_the_mean_size": 3.5, "mean_absolute_difference_in_changes_between_members_as_percent_of_their_mean_size": null}}}, {"quantity": "the mean over sites of the formation energy at charge −1, in eV", "methods_and_checks": ["Plane-wave PAW DFT in our DFT code, in periodic amorphous cells of about 72 metal atoms that a learned potential quenched and r²SCAN relaxed. r²SCAN found the structures, and the hybrids are single points there. DD-PBE0 has 1/ε∞ of exact exchange, and HISS is a double range-separated hybrid. Each site is an O that was chosen at random, apart from its cell's others. \"HSE06, relaxed\" is no single point, but has each structure converged again in HSE06. At each charge DFT relaxed starting structures about the site. Where a first round of those gave a form of the wanted sort, with an even number of electrons, a learned potential proposed more. The lowest form of that sort was taken, which needn't be the lowest in the cell. Where hops were searched, it then settled, step by step, into any lower minimum that it reaches with its charge kept, either over less than 0.2 eV or, if that minimum is no hop away, by a way no higher than its lowest hop. The film wasn't annealed about it. Only the ion Cl⁻ was searched, between the film's atoms or in the place of an O that it pushes out. The first starts lay within about 3.5 Å of the chosen O, and were followed wherever they relaxed to. A formation energy has the Fermi level at the same method's conduction edge, counts Cl from ½Cl₂ at rest, and has Kumagai and Oba's correction for a charge's images. A site that has no such form, as one that traps nothing, has no value. Two sites that lead to one form count once. The methods share their sites, so they can agree on a difference that is only the sites' scatter. At 30 sites of ten such defects in three compositions, r²SCAN's search was repeated with up to twice the starts and other random shakes. Of their 55 forms, 51 kept their energy within 0.05 eV. The other four differed by 0.3 to 0.5 eV (20 to 35% of r²SCAN's mean gap), two each way, so a search can miss a lower form. In cells four times as large, relaxed again in r²SCAN at the lower cutoff and with no new search, 55 formation energies moved by 0.13 eV, and 39 levels by 0.12 (root mean squares; both about 9% of that gap). Those of charged added O, of two holes and of two trapped electrons moved by up to 0.5. At the same structures, 16 r²SCAN levels differed in VASP by 0.04 eV, and 47 formation energies by 0.08 (root mean squares; 3 and 6% of that gap). No energy or level of this defect in an amorphous film was compared with a measurement, so those and their trends with composition are unchecked. In crystals, the enthalpies of making ZnCl₂, GaCl₃ and InCl₃ from their metals' oxides and Cl₂, with O₂ given off, were compared with measured ones, at 298 K and with r²SCAN's harmonic modes. HSE06's were 0.06 eV off for each Cl (a root mean square; 25% of these small enthalpies), within our bar of 0.2 eV, r²SCAN's 28%, DD-PBE0's 24% and HISS's 9%. HSE06's changes between metals were off by 12% of the measured changes, within our bar of 50%. None has dispersion, which would lower these open crystals, so errors may cancel there. HSE06's gap of amorphous InGaZnO₄ is 21% under measured ones, and DD-PBE0's and HISS's are 8 to 9% over."], "members": [{"member": "In:Ga:Zn = 1:3:2, cooled at 10 K/ps", "note": "Over 8 of 8 sites, with a standard error of about 0.13. Hops were searched at 8 sites, which lets a form settle lower.", "r²SCAN": -1.09, "HSE06": -0.94, "DD-PBE0": -1.48, "HISS": -1.42, "HSE06, relaxed": -0.98}, {"member": "In:Ga:Zn = 1:3:6, cooled at 10 K/ps", "note": "Over 8 of 8 sites, with a standard error of about 0.09. Hops were searched at 8 sites, which lets a form settle lower.", "r²SCAN": -1.25, "HSE06": -1.13, "DD-PBE0": -1.65, "HISS": -1.68, "HSE06, relaxed": -1.16}], "agreement": {"margin": 0.18, "all methods": {"on_each_member's_sign": {"agree": 2, "disagree": 0}, "on_each_pair's_order": {"agree": 0, "disagree": 0, "too_close_to_tell": 1}}, "HSE06 against r²SCAN": {"on_each_member's_sign": {"agree": 2, "disagree": 0}, "on_each_pair's_order": {"agree": 0, "disagree": 0, "too_close_to_tell": 1}, "mean_difference": 0.135, "mean_absolute_difference_as_percent_of_the_mean_size": 11.5, "mean_absolute_difference_in_changes_between_members_as_percent_of_their_mean_size": null}, "DD-PBE0 against r²SCAN": {"on_each_member's_sign": {"agree": 2, "disagree": 0}, "on_each_pair's_order": {"agree": 0, "disagree": 0, "too_close_to_tell": 1}, "mean_difference": -0.395, "mean_absolute_difference_as_percent_of_the_mean_size": 33.8, "mean_absolute_difference_in_changes_between_members_as_percent_of_their_mean_size": null}, "HISS against r²SCAN": {"on_each_member's_sign": {"agree": 2, "disagree": 0}, "on_each_pair's_order": {"agree": 0, "disagree": 0, "too_close_to_tell": 1}, "mean_difference": -0.38, "mean_absolute_difference_as_percent_of_the_mean_size": 32.5, "mean_absolute_difference_in_changes_between_members_as_percent_of_their_mean_size": null}, "HSE06, relaxed against r²SCAN": {"on_each_member's_sign": {"agree": 2, "disagree": 0}, "on_each_pair's_order": {"agree": 0, "disagree": 0, "too_close_to_tell": 1}, "mean_difference": 0.1, "mean_absolute_difference_as_percent_of_the_mean_size": 8.5, "mean_absolute_difference_in_changes_between_members_as_percent_of_their_mean_size": null}}}]}